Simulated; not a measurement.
{"formula": "Si2CN4", "space_group": "Aea2", "property": "a dopant's or impurity's charge states, levels and formation energy", "of": {"defect": "P on C's site"}, "series": ["Guests on C's site in Si2CN4 (Aea2)", "P on C's site in different crystals"], "results": {"r²SCAN": {"method": {"name": "r²SCAN supercell at one k-point, searched from several starting structures in PBEsol, corrected for its size, and set against HSE06's band edges, with the energies of the states that are stable or nearly so from a larger supercell of 168 atoms", "program": "VASP 6.6.1 for the supercells and the alignment of the band edges, and our DFT code for the host's permittivities, gap in HSE06 and competing phases, with our own scripts for the search, the relaxations and the size correction", "known_error": "As it's run here, 16 levels of single donors were 0.12 eV from measured ones on average, or 39% of their mean depth. It gave no value for 4 more, which may be the harder ones. The tests of the method as it's run here weren't blind: the calculation, and our rules for which values count, were refined after results on those cases had been seen, though nothing was fitted to them. With earlier builds and no larger supercell, a blind test missed our pass mark on 20 donors, whose depths were 0.15 eV from measured ones on average (75% of the mean depth). Localised holes have come out as much as 0.8 eV too deep, which for Zn in Ga₂O₃ was 108% of the measured depth. Formation energies were checked only for 8 interstitial 3d metals in Si, and were 0.43 eV (16%) from measured ones on average, and mostly too low.", "formation_energies": "They are VASP's, all raised by 0.13 eV, which is our DFT code's difference from it on single points at a charge of −1, each with its own elements. That is because VASP's PAW files here are lighter."}, "values": {"host_band_gap_in_HSE06_eV": 5.77, "stable_charges": [1, 0, -1], "further_charges_may_be_stable": true, "transition_levels": [{"charges": "+1/0", "above_valence_band_eV": null, "below_conduction_band_eV": null}, {"charges": "0/-1", "rests_on": "the carrier's orbital in the distorted cell without it, which avoids self-interaction", "above_valence_band_eV": 2.91, "below_conduction_band_eV": 2.86, "kind": "hole localised at the defect"}], "formation_energy_with_fermi_level_at_valence_band_top_eV": {"+1": 1.17, "0": 1.72, "-1": 4.63}, "formation_energy_with_fermi_level_in_mid_gap_eV": 1.72, "growth_for_these_energies": {"chemical_potentials_from_elements_at_0_K_eV": {"P": -1.09, "C": 0.0}, "in_equilibrium_with": ["the phases into which the crystal would decompose, in its place", "elemental C", "solid P₃N₅ from the Materials Project"]}, "unpaired_electrons": {"+1": 0, "0": 1, "-1": 0}, "capture_of_a_carrier": {"charge_before": 0, "captures": "electron", "zero_phonon_line_eV": 2.86, "relaxation_energy_eV": 0.8, "mean_phonon_energy_meV": 96, "huang_rhys_factor": 8.4, "classical_barrier_to_nonradiative_capture_eV": 1.31, "emission_peak_if_radiative_eV": 2.05, "emission_width_at_300_K_eV": 0.67}}, "bader_charges": {"method": "Bader's partition of r²SCAN's density in our DFT code, on VASP's structures and spins, in units of e. They are usually much smaller than formal charges.", "by_the_cell's_charge": {"+1": {"guest": 3.34, "atom_that_it_replaces": 1.94, "nearest_neighbours": [{"element": "N", "count": 3, "mean_charge": -1.98, "in_the_perfect_crystal": -1.81}]}, "−1": {"guest": 1.99, "atom_that_it_replaces": 1.94, "nearest_neighbours": [{"element": "N", "count": 2, "mean_charge": -2.18, "in_the_perfect_crystal": -1.81}]}, "−3": {"guest": 2.57, "atom_that_it_replaces": 1.94, "nearest_neighbours": [{"element": "N", "count": 2, "mean_charge": -2.28, "in_the_perfect_crystal": -1.81}]}}}, "second_code": {"method": "Our DFT code repeated the stable states in r²SCAN as single points on VASP's structures and spins, with its own PAW files and its own energies of the elements. It then searched each for a lower electronic state, with the spin free and the atoms held. The structures, the band edges, any change in a larger supercell and any hydrogen-like estimate are taken from the first calculation, so those aren't checked. For a localised carrier only the closed shell at its structure was repeated, since its energy is taken from that.", "levels_above_valence_band": {"(0/−1)": {"VASP_eV": 2.91, "dft_eV": 2.9, "difference_as_percent_of_the_gap": -0.2}}, "formation_energy_from_the_elements_in_mid_gap": {"VASP_eV": 0.51, "dft_eV": 0.63, "difference_as_percent": 25.1}, "search_by_charge": {"+1": "It found no state more than 0.05 eV lower.", "−1": "It found no state more than 0.05 eV lower.", "−3": "It found no state more than 0.05 eV lower."}}}, "HSE06": {"method": {"name": "HSE06 supercell at one k-point, with the atoms relaxed from where r²SCAN left them after a search in PBEsol, and also from where the other hybrid did, and corrected for its size, with r²SCAN's changes of energy in a larger supercell of 168 atoms", "program": "Our DFT code, after the semilocal runs in VASP 6.6.1, with our own scripts for the search, the relaxations and the size correction", "known_error": "As it's run here, 19 levels of single donors were 0.10 eV from measured ones on average, or 32% of their mean depth. It gave no value for 1 more, which may be the harder ones. The tests of the method as it's run here weren't blind: the calculation, and our rules for which values count, were refined after results on those cases had been seen, though nothing was fitted to them. With an earlier build of VASP, no larger supercell and the atoms held, a blind test missed our pass mark on 20 donors, whose depths were 0.13 eV from measured ones on average (59% of the mean depth). It usually binds a localised hole less deeply than the study in r²SCAN does."}, "values": {"host_band_gap_eV": 5.78, "stable_charges": null, "transition_levels": [{"charges": "+1/0", "above_valence_band_eV": 1.31, "below_conduction_band_eV": 4.47}, {"charges": "0/-1", "above_valence_band_eV": 2.22, "below_conduction_band_eV": 3.56}, {"charges": "-1/-3", "above_valence_band_eV": null, "below_conduction_band_eV": null}], "capture_of_a_carrier": {"charge_before": 0, "captures": "electron", "zero_phonon_line_eV": 3.56, "relaxation_energy_eV": 0.87, "mean_phonon_energy_meV": 96, "huang_rhys_factor": 9.0, "classical_barrier_to_nonradiative_capture_eV": 2.09, "emission_peak_if_radiative_eV": 2.7, "emission_width_at_300_K_eV": 0.7}}}, "DD-RSH-CAM": {"method": {"name": "DD-RSH-CAM supercell at one k-point, with the atoms relaxed from where r²SCAN left them after a search in PBEsol, and also from where the other hybrid did, and corrected for its size, with r²SCAN's changes of energy in a larger supercell of 168 atoms", "program": "Our DFT code, after the semilocal runs in VASP 6.6.1, with our own scripts for the search, the relaxations and the size correction", "known_error": "As it's run here, 20 levels of single donors were 0.15 eV from measured ones on average, or 50% of their mean depth, and mostly too deep. The tests of the method as it's run here weren't blind: the calculation, and our rules for which values count, were refined after results on those cases had been seen, though nothing was fitted to them. With an earlier build of VASP, no larger supercell and the atoms held, a blind test missed our pass mark on 17 donors, whose depths were 0.19 eV from measured ones on average (79% of the mean depth). Localised holes have come out over 1 eV too deep, which for Li in MgO is over 150% of the measured depth."}, "values": {"host_band_gap_eV": 7.46, "stable_charges": null, "transition_levels": [{"charges": "+1/0", "above_valence_band_eV": 2.42, "below_conduction_band_eV": 5.04}, {"charges": "0/-1", "above_valence_band_eV": 3.2, "below_conduction_band_eV": 4.26}, {"charges": "-1/-3", "above_valence_band_eV": null, "below_conduction_band_eV": null}], "capture_of_a_carrier": {"charge_before": 0, "captures": "electron", "zero_phonon_line_eV": 4.26, "relaxation_energy_eV": 0.95, "mean_phonon_energy_meV": 101, "huang_rhys_factor": 9.5, "classical_barrier_to_nonradiative_capture_eV": 2.86, "emission_peak_if_radiative_eV": 3.31, "emission_width_at_300_K_eV": 0.75}}}}, "agreement": "This defect has no settled list of stable charges in HSE06 or DD-RSH-CAM, so the functionals aren't compared on those, or on whether it has donor or acceptor levels. Of the levels that can be compared, (0/−1) differs most: r²SCAN, HSE06 and DD-RSH-CAM put it 50%, 38% and 43% of the way up their gaps, and differ by 12% of the gap. Levels that aren't settled in r²SCAN, HSE06 and DD-RSH-CAM are left out of this comparison, and may differ more. These results aren't independent: the hybrids start from r²SCAN's structures and spins, or from each other's, and try no other charge, and r²SCAN takes HSE06's band edges.", "formation_energy_from_the_elements_in_mid_gap": {"about": "The guest comes from its element at 0 K, and any atom that it replaces returns to its own, so no compound limits their chemical potentials. The Fermi level is in the middle of HSE06's gap, and each method has its own lowest charge there. The elements have r²SCAN's structures and magnetic orders in each method, but for weak moments and moves worth under 0.05 eV, and any change that r²SCAN found in a larger supercell is added in each. Unless it's noted otherwise, the r²SCAN and rev-vdW-DF2 values are VASP's, shifted by our DFT code's difference from it on single points in r²SCAN. The HSE06 value comes from the same code and supercells as its levels, with no dispersion forces. The rev-vdW-DF2 value comes from single points in VASP on r²SCAN's structures and spins, at each charge within 0.5 eV of the lowest in r²SCAN. HSE06's and rev-vdW-DF2's formation energies haven't been checked against measurements.", "r²SCAN": {"program": "VASP, shifted towards our DFT code", "charge": 0, "energy_eV": 0.63}, "HSE06": {"no_value": "It isn't settled in this method."}, "rev-vdW-DF2": {"no_value": "In r²SCAN the state in mid-gap has a localised carrier that this functional isn't expected to hold, so it wasn't run."}}, "explaining_quantities": {"about": "These are for the first supercell, and the charges that came out stable, except those whose energy is only an estimate. Each functional relaxes from the last one's structure, and stops once it's predicted to gain under 8 meV more (16 in r²SCAN, after its first step), so distances may be a few hundredths of an Å off its own minimum, or still the last one's. One k-point can split bonds that should be equal, by as much as 6% for a soft centre in a narrow gap, and so a splitting of that size doesn't show a real distortion. A guest's move off its site may be false too. Orbitals are Kohn–Sham ones at the supercell's one k-point, which misses the band edges, and count from that functional's own valence-band top with no correction for the cell's charge, so they aren't transition levels. The nearest atoms needn't all be bonded.", "host_band_edges_on_r²SCAN's_structure_with_the_mean_potentials_aligned": {"r²SCAN": {"valence_band_top_eV": 0.0, "conduction_band_bottom_eV": 4.94}, "HSE06": {"valence_band_top_eV": -0.61, "conduction_band_bottom_eV": 5.17}}, "host_static_permittivity_in_r²SCAN_principal_values": [5.0, 5.1, 8.9], "r²SCAN": {"moments_and_shares": "within VASP's atomic spheres", "nearest_atoms_of_the_replaced_atom_Å": {"N": [1.21, 1.21]}, "by_charge": {"+1": {"nearest_atoms_Å": {"N": [1.49, 1.5, 1.77]}, "guest_off_its_site_Å": 0.73, "largest_move_of_a_host_atom_Å": 1.27, "the_cell's_moment_μB": 0, "highest_filled_orbital": {"eV": -0.03, "percent_on_the_guest": 0}, "lowest_empty_orbital": {"eV": 3.38, "percent_on_the_guest": 18}}, "0": {"nearest_atoms_Å": {"N": [1.53, 1.53]}, "guest_off_its_site_Å": 0.55, "largest_move_of_a_host_atom_Å": 0.21, "percent_of_the_trapped_carrier_on_the_guest": 32}, "-1": {"nearest_atoms_Å": {"N": [1.57, 1.57]}, "guest_off_its_site_Å": 0.68, "largest_move_of_a_host_atom_Å": 0.21, "the_cell's_moment_μB": 0, "highest_filled_orbital": {"eV": 1.57, "percent_on_the_guest": 30}, "lowest_empty_orbital": {"eV": 4.93, "percent_on_the_guest": 35}}, "-3": {"is_settled": false, "nearest_atoms_Å": {"N": [1.56, 1.57]}, "guest_off_its_site_Å": 1.19, "largest_move_of_a_host_atom_Å": 0.86, "the_cell's_moment_μB": 0, "highest_filled_orbital": {"eV": 2.04, "percent_on_the_guest": 7}, "lowest_empty_orbital": {"eV": 4.96, "percent_on_the_guest": 1}}}}, "HSE06": {"moments_and_shares": "Hirshfeld's and Voronoi's, in our DFT code", "nearest_atoms_of_the_replaced_atom_Å": {"N": [1.2, 1.2]}, "by_charge": {"+1": {"is_settled": false, "nearest_atoms_Å": {"N": [1.49, 1.5, 1.65]}, "guest_off_its_site_Å": 0.63, "largest_move_of_a_host_atom_Å": 1.51, "the_cell's_moment_μB": 0, "highest_filled_orbital": {"eV": -0.01, "percent_on_the_guest": 0}, "lowest_empty_orbital": {"eV": 4.74, "percent_on_the_guest": 1}}, "0": {"is_settled": false, "nearest_atoms_Å": {"N": [1.53, 1.53]}, "guest_off_its_site_Å": 0.55, "largest_move_of_a_host_atom_Å": 0.22, "the_cell's_moment_μB": 1, "moment_on_the_guest_μB": 0.43, "highest_filled_orbital": {"eV": -0.02, "percent_on_the_guest": 18}, "lowest_empty_orbital": {"eV": 2.31, "percent_on_the_guest": 41}}, "-1": {"is_settled": false, "nearest_atoms_Å": {"N": [1.58, 1.58]}, "guest_off_its_site_Å": 0.69, "largest_move_of_a_host_atom_Å": 0.22, "the_cell's_moment_μB": 0, "highest_filled_orbital": {"eV": 1.55, "percent_on_the_guest": 37}, "lowest_empty_orbital": {"eV": 5.83, "percent_on_the_guest": 30}}, "-3": {"is_settled": false, "nearest_atoms_Å": {"N": [1.57, 1.58]}, "guest_off_its_site_Å": 1.2, "largest_move_of_a_host_atom_Å": 0.88, "the_cell's_moment_μB": 0, "highest_filled_orbital": {"eV": 2.06, "percent_on_the_guest": 8}, "lowest_empty_orbital": {"eV": 5.85, "percent_on_the_guest": 5}}}}, "DD-RSH-CAM": {"moments_and_shares": "Hirshfeld's and Voronoi's, in our DFT code", "nearest_atoms_of_the_replaced_atom_Å": {"N": [1.19, 1.19]}, "by_charge": {"+1": {"is_settled": false, "nearest_atoms_Å": {"N": [1.48, 1.49, 1.63]}, "guest_off_its_site_Å": 0.62, "largest_move_of_a_host_atom_Å": 1.55, "the_cell's_moment_μB": 0, "highest_filled_orbital": {"eV": -0.01, "percent_on_the_guest": 0}, "lowest_empty_orbital": {"eV": 6.56, "percent_on_the_guest": 1}}, "0": {"is_settled": false, "nearest_atoms_Å": {"N": [1.51, 1.51]}, "guest_off_its_site_Å": 0.52, "largest_move_of_a_host_atom_Å": 0.22, "the_cell's_moment_μB": 1, "moment_on_the_guest_μB": 0.45, "highest_filled_orbital": {"eV": -0.02, "percent_on_the_guest": 18}, "lowest_empty_orbital": {"eV": 4.1, "percent_on_the_guest": 43}}, "-1": {"is_settled": false, "nearest_atoms_Å": {"N": [1.56, 1.56]}, "guest_off_its_site_Å": 0.67, "largest_move_of_a_host_atom_Å": 0.22, "the_cell's_moment_μB": 0, "highest_filled_orbital": {"eV": 1.75, "percent_on_the_guest": 40}, "lowest_empty_orbital": {"eV": 7.5, "percent_on_the_guest": 28}}, "-3": {"is_settled": false, "nearest_atoms_Å": {"N": [1.56, 1.56]}, "guest_off_its_site_Å": 1.18, "largest_move_of_a_host_atom_Å": 0.89, "the_cell's_moment_μB": 0, "highest_filled_orbital": {"eV": 2.24, "percent_on_the_guest": 9}, "lowest_empty_orbital": {"eV": 7.52, "percent_on_the_guest": 5}}}}}, "structure": {"host": {"relaxed_in": "r²SCAN", "relaxed_by": "our DFT code", "cell": {"a": 5.467, "b": 13.926, "c": 4.85}, "sites": [["Si", "8b", 0.097, 0.2023, 0], ["C", "4a", 0, 0, 0.0491], ["N", "8b", 0.0282, 0.0856, 0.0553], ["N", "8b", 0.1257, 0.228, 0.6543]], "starting_structure": "a calculated one from the Materials Project"}, "defect_in_r²SCAN": {"supercell_vectors_Å": [[10.935, 0.0, 0.0], [5.467, -6.963, -7.274], [5.467, 6.963, -7.274]], "the_16_nearest_atoms_from_the_guest_by_charge_Å": {"+1": [["N", 0.57, -1.21, -0.67], ["N", 0.31, 1.46, -0.15], ["N", -1.24, -0.47, 1.16], ["C", -1.89, 0.55, 1.58], ["Si", 0.0, -2.79, -0.81], ["Si", 0.93, 2.98, -0.7], ["N", -1.56, -2.99, -0.05], ["Si", -1.61, -2.6, 1.58], ["N", -2.46, 1.52, 1.94], ["N", -1.94, -0.96, -2.81], ["C", -2.24, 0.21, -2.89], ["C", 3.18, 0.23, 1.98], ["N", -0.17, -2.88, 2.41], ["N", 3.03, 1.42, 2.06], ["N", 1.17, -3.77, 0.0], ["N", 3.32, -0.97, 1.97]], "0": [["N", 0.17, 1.32, 0.74], ["N", -0.16, -1.32, 0.75], ["Si", -0.54, -2.91, 0.32], ["Si", 0.55, 2.91, 0.32], ["C", -2.76, -0.01, -1.89], ["C", 2.76, 0.02, -1.89], ["N", -2.6, -1.21, -1.84], ["N", 2.6, 1.21, -1.85], ["N", -0.7, -3.2, -1.37], ["N", 0.7, 3.21, -1.36], ["N", 2.89, -1.18, -1.86], ["N", -2.89, 1.19, -1.87], ["N", -2.06, -3.25, 1.06], ["N", 2.07, 3.25, 1.06], ["C", -2.74, -0.02, 2.97], ["C", 2.75, 0.03, 2.97]], "-1": [["N", -0.21, -1.26, 0.91], ["N", 0.16, 1.27, 0.91], ["Si", 0.52, 2.82, 0.47], ["Si", -0.55, -2.81, 0.47], ["C", 2.78, 0.03, -1.77], ["C", -2.8, -0.02, -1.77], ["N", 2.66, 1.23, -1.75], ["N", -2.68, -1.22, -1.74], ["N", 0.69, 3.2, -1.23], ["N", -0.72, -3.19, -1.23], ["N", 2.93, -1.17, -1.74], ["N", -2.95, 1.18, -1.75], ["N", 2.05, 3.25, 1.19], ["N", -2.07, -3.25, 1.19], ["Si", 2.2, 2.84, -1.98], ["N", 0.66, -3.88, 1.18]], "-3, not settled": [["N", 0.91, 1.27, 0.02], ["N", 0.85, -1.32, 0.05], ["C", -1.14, -0.02, 1.66], ["C", -1.14, -0.01, -1.69], ["N", -1.27, -1.19, -2.23], ["N", -1.35, -1.2, 2.21], ["N", -1.55, 1.1, 2.19], ["N", -1.64, 1.11, -2.13], ["Si", 0.64, -2.9, -0.27], ["Si", 1.61, 2.7, -0.24], ["N", -0.83, -3.48, 0.49], ["Si", -0.98, -2.8, 2.08], ["N", 0.52, -3.33, -1.96], ["Si", -0.99, -2.75, -2.63], ["Si", -2.0, 2.66, 2.1], ["N", -2.23, 3.22, 0.47]]}}}, "notes": {"on all the methods": ["Charges from +1 to −3 were calculated, in a supercell of 84 atoms whose images lie 10.9 Å apart. There, at one mean-value k-point, away from Γ, VASP relaxed 68 defect structures with PBEsol, and then, with r²SCAN, the best at each charge that the defect held. A relaxation stops, often at its first step in the second functional, once it is predicted to gain under 4 meV more in the first or 8 meV in the second (16 after its first step), and that gain is counted. One that runs out of steps may have up to 50 meV left. The size correction (after Kumagai and Oba) uses a static permittivity of 5.0 to 8.9 by axis. Of the structures in PBEsol, 40 began from random distortions, at charges of +1, −1, −2 and −3. Where PBEsol left other forms near the best there, the lowest few were relaxed in r²SCAN too. Last, four in PBEsol began from the best structure of a nearby charge. That stage, with its finds carried to nearby charges, lowered the first supercell's own state by 0.07 eV at −2.", "Only the nearest neighbours are listed, so longer bonds may be left out.", "Every value leaves out spin–orbit coupling, which in r²SCAN hardly changes the host's gap.", "The host was relaxed with its symmetry kept. On a coarser k-mesh that both codes took, VASP's gap with the supercell's PAW files differs from our DFT code's in HSE06 by +0.001 eV (+0.0%), and in DD-RSH-CAM by +0.026 eV (+0.4%).", "DD-RSH-CAM's share of exact exchange comes from the electronic permittivity in r²SCAN, and wasn't made self-consistent. Fitted to the screening in the random-phase approximation on r²SCAN's bands, its inverse range is 1.31 Å⁻¹.", "The search can still miss a lower structure. In 91 settled defects of a random sample, twelve further random starting structures at each charge that they held lowered the least energy at some Fermi level by over 0.1 eV in 11, in r²SCAN's first supercell. The median of those falls was 0.4 eV (17% of the gap), and the largest 1.9 eV. Counting unstable charges too, 27 of 424 states fell by over 0.1 eV. This record's values include no such further random structures.", "At a charge of −2, the stage with random starts replaced the search's earlier state, for a gain of under 0.5 eV. That earlier state didn't go on to any larger supercell or hybrid, where it could be the lower. ", "To scale any error here, 0.1 eV is 1.7% of this crystal's gap in HSE06. The tests and other runs of ours that the methods' notes cite mostly used earlier builds of the programs."], "on r²SCAN": ["Aligned by the mean electrostatic potential, HSE06's valence-band top lies 0.61 eV below r²SCAN's, and its conduction-band bottom 0.23 eV above r²SCAN's, whose gap is 4.94 eV with the supercell's settings. Unless it is said below, a deep level stays put while those edges move, so its depth changes by that edge's shift.", "With r²SCAN, VASP also relaxed the states that are stable or nearly so in a larger supercell, of 168 atoms whose images lie 13.9 Å apart, and corrected them likewise. That changed their energies by −0.17 eV at +1, −0.01 eV at 0 with the hole trapped, +0.03 eV at −1, +0.04 eV at −2 and 0.00 eV at −3. The results include those changes, while the structures and the relaxation that follows a capture are the first cell's. Any other charge takes the change of the nearest one that was repeated without a trapped carrier. Counting from the valence-band top, the first cell alone gave (+1/0) unsettled at 0.39 eV; (0/−1) at 2.88 eV; (−1/−3) at 5.07 eV. Not all of that is settled.", "The level (+1/0) isn't settled, since if the localised hole comes out too deep, it comes out too near the valence band. The crossing (+1/−1) doesn't depend on that, and lies 1.73 eV above the valence-band top. At the level (0/−1) the hole is localised on and around one P (one with 2 N neighbours). Its energy is taken from the orbital that it empties, in the distorted cell with that orbital filled, since r²SCAN would spread it out, and moves with the valence-band top from r²SCAN to HSE06.", "At a charge of +1, it has 3 N at 1.49 to 1.77 Å, where C had 2 N at 1.20 Å, and lies 0.7 Å off the site, and one N atom has moved 1.3 Å towards the defect's site. At a charge of −1, it has 2 N at 1.57 Å, where C had 2 N at 1.20 Å, and lies 0.7 Å off the site. At a charge of −3, it has 2 N at 1.57 Å, where C had 2 N at 1.20 Å, and lies 1.2 Å off the site, and 2 C atoms have moved 0.8 to 0.9 Å towards the defect's site. At a charge of 0 the defect has the localised hole. 32% of its orbital is on one P, with 59% in all on two N nearby. The P's 2 bonds to N, of 1.57 Å, shorten by 0.04 Å. The angle between those two bonds opens from 109° to 122°.", "By these energies the crystal can't form from N₂ at 1000 K and 1 bar (−1.03 eV for N), so, of the growths that its competing phases allow, the one that needs the least of that gas is taken, whether or not it is the best. These energies put the crystal 82 meV per atom above its competing phases of other formulas, so it is taken as level with them, which narrows the chemical potentials' range or fixes them.", "At a charge of 0 the defect can capture an electron from the conduction-band bottom, which frees 2.86 eV. The atoms then move, by 1.3 amu^½ Å in mass-weighted distance, and give 0.80 eV to phonons, so the emission peaks at 2.05 eV. Of that relaxation, 0.27 eV is the correction for the cell's size, mostly for the ions' polarisation beyond it. The motion and its forces are only those within the cell. By the forces that set off that motion, the phonons' mean energy is 96 meV, and so the Huang–Rhys factor is 8.4. That makes the band 0.66 eV wide at half its height in the cold, and 0.67 eV at 300 K. The two states' parabolas cross 1.3 eV up, which is the classical barrier to capture without light. Any error in HSE06's gap passes into these energies. Stiff modes rule the phonons' mean energy, so the Huang–Rhys factor is a lower bound. The electron is taken from its band's edge, though by this method it first traps itself in this crystal, by 1.38 eV, which would lower the zero-phonon line by as much. In our tests of an earlier version of this method in GaN, emission peaks were 0.15 to 0.9 eV too low, or 4 to 26% of its gap.", "At a charge of −3, but for the move of the conduction-band bottom to HSE06's, electrons are bound hardly more deeply than in the perfect crystal, if at all, and may lie on the host. So that charge isn't counted. By this method a hole also traps itself in the perfect crystal, by 0.30 eV, so no more than the rest of its depth binds it to the defect. Whether a charge more negative than −1 is stable isn't known, since that turns on an energy that this method can't give.", "These numbers aren't settled, and are only for information. With the Fermi level at the valence-band top, the formation energy came out at 10.04 eV at a charge of −2 and 14.74 eV at −3. Counted from the valence-band top, the runs put the level (+1/0) at 0.55 eV and the level (−1/−3) at 5.05 eV.", "With the Fermi level less than 1.14 eV below the conduction-band bottom its energy is below zero, so it would form until it had pushed the Fermi level back. No growth is in equilibrium with so unstable a crystal. ", "The supercell's shape and volume were held, and the strain around this P reaches its images, so the formation energies may be too high or too low.", "HSE06 often makes so wide a gap too narrow, by a few tenths of an eV or, in the widest, by over 2 eV, so levels may lie further from one edge or both than is given, and one just inside the true gap may be missed. The edges' error also passes into the formation energies of charged states, and of those with a shallow or localised carrier.", "The chemical potentials rest on energies at 0 K in r²SCAN, by our DFT code, of the elements, the host and any competing phases, each relaxed within its symmetry and searched for lower magnetic states in small cells. Those phases were picked from lists of known and predicted crystals by earlier calculations and learned potentials' estimates, so one may have been missed. Unmeasured cells that seem to be only the host with a little of the guest weren't counted.", "The formation energy depends only on the difference between the two chemical potentials, and other pairs may give the same."], "on HSE06": ["Our DFT code then relaxed the perfect cell and seven of the defect's structures in HSE06, on the same lattice. The perfect cell's atoms moved by up to 0.01 Å, which gained 0.07 eV, and the defect's structures were given the same moves beforehand. The valence-band top and the gap of 5.78 eV are HSE06's by our DFT code for the crystal's own cell, whose atoms were relaxed likewise, but on a k-mesh and with its symmetry kept. That widened the gap by 0.01 eV.", "The study in r²SCAN has these doubts. At a charge of −3, but for the move of the conduction-band bottom to HSE06's, electrons are bound hardly more deeply than in the perfect crystal, if at all, and may lie on the host. So that charge isn't counted. By this method a hole also traps itself in the perfect crystal, by 0.30 eV, so no more than the rest of its depth binds it to the defect. Whether a charge more negative than −1 is stable isn't known, since that turns on an energy that this method can't give. The hybrid started only from its structures and what those became in the other hybrid, so a level beside a charge of −3 isn't settled here either.", "At each structure's end our DFT code searched for a lower electronic state, with the net spin free. The atoms were held in that search, so it can miss a state that is lower only once they have moved. For the states that count it found none more than 0.03 eV lower.", "At a charge of +1 the defect was also relaxed from the structure and spin that it has in DD-RSH-CAM, which gave the state that counts, whose gain on relaxing is from there.", "With r²SCAN, VASP also relaxed the states that are stable or nearly so in a larger supercell, of 168 atoms whose images lie 13.9 Å apart, and corrected them likewise. That changed their energies by −0.17 eV at +1, −0.01 eV at 0, +0.03 eV at −1, +0.04 eV at −2 and 0.00 eV at −3. HSE06 wasn't run in that cell, and its energies at those charges are given the same changes. Any other charge takes the change of the nearest one that was repeated without a trapped carrier. Where its own hole is spread and not trapped, that state takes the change of the one without it.", "As the Fermi level rises through the gap, the defect's charge seems to go from +1 to 0, then −1, then −3. (+1/0) lies 1.31 eV above the valence-band top and 4.47 eV below the conduction-band bottom. (0/−1) lies 2.22 eV above the valence-band top and 3.56 eV below the conduction-band bottom. (−1/−3) isn't settled, and came out 5.05 eV above the valence-band top and 0.73 eV below the conduction-band bottom. It takes more than one electron at once (negative U), and there the charge −2 lies 0.41 eV higher.", "Counting from the valence-band top, the study from r²SCAN's energies, in HSE06's gap of 5.77 eV on r²SCAN's structure, has (+1/0) unsettled at 0.55 eV; (0/−1) at 2.91 eV; (−1/−3) at 5.05 eV. That study's energy at a charge of 0 isn't plain r²SCAN's, whose self-interaction tends to spread a carrier. The trapped hole's energy is taken from its orbital, as calculated in the same structure without that carrier. Not all of that study's levels are settled.", "At a charge of +1, it has 3 N at 1.49 to 1.65 Å, where C had 2 N at 1.20 Å, and lies 0.6 Å off the site, and one N atom has moved 1.5 Å towards the defect's site. At a charge of 0, with one unpaired electron and 88% of the atoms' spin on one P and two N, it has 2 N at 1.53 Å, where C had 2 N at 1.20 Å, and lies 0.5 Å off the site. At a charge of −1, it has 2 N at 1.58 Å, where C had 2 N at 1.20 Å, and lies 0.7 Å off the site. At a charge of −3, it has 2 N at 1.57 Å, where C had 2 N at 1.20 Å, and lies 1.2 Å off the site, and 2 C atoms have moved 0.9 Å towards the defect's site.", "The defect's own relaxation in HSE06 gained 0.09 eV at +1, 0.01 eV at 0, 0.01 eV at −1, 0.02 eV at −2 and 0.02 eV at −3. With self-interaction taken out, the study in r²SCAN traps a hole 2.91 eV from the valence-band top, at a charge of 0. Methods can differ by half an eV or more on such a carrier, even on one structure.", "At a charge of 0 the defect can capture an electron from the conduction-band bottom, which frees 3.56 eV. The atoms then move, by 1.4 amu^½ Å in mass-weighted distance, and give 0.87 eV to phonons, so the emission peaks at 2.70 eV. Of that relaxation, 0.28 eV is the correction for the cell's size, mostly for the ions' polarisation beyond it. The motion and its forces are only those within the cell. By the forces that set off that motion, the phonons' mean energy is 96 meV, and so the Huang–Rhys factor is 9.0. That makes the band 0.68 eV wide at half its height in the cold, and 0.70 eV at 300 K. The two states' parabolas cross 2.1 eV up, which is the classical barrier to capture without light. Any error in HSE06's gap passes into these energies. Stiff modes rule the phonons' mean energy, so the Huang–Rhys factor is a lower bound. This hybrid's light, as it's calculated here, wasn't checked against measurement.", "HSE06 often makes so wide a gap too narrow, by a few tenths of an eV or, in the widest, by over 2 eV, so levels may lie further from one edge or both than is given, and one just inside the true gap may be missed."], "on DD-RSH-CAM": ["Our DFT code then relaxed the perfect cell and seven of the defect's structures in DD-RSH-CAM, on the same lattice. The perfect cell's atoms moved by up to 0.05 Å, which gained 0.36 eV, and the defect's structures were given the same moves beforehand. The valence-band top and the gap of 7.46 eV are DD-RSH-CAM's by our DFT code for the crystal's own cell, whose atoms were relaxed likewise, but on a k-mesh and with its symmetry kept. That widened the gap by 0.04 eV. DD-RSH-CAM's share of exact exchange falls from 100% at short range to 30% at long range, which is the inverse of the crystal's electronic permittivity, and is half way between at 0.4 Å.", "The study in r²SCAN has these doubts. At a charge of −3, but for the move of the conduction-band bottom to HSE06's, electrons are bound hardly more deeply than in the perfect crystal, if at all, and may lie on the host. So that charge isn't counted. By this method a hole also traps itself in the perfect crystal, by 0.30 eV, so no more than the rest of its depth binds it to the defect. Whether a charge more negative than −1 is stable isn't known, since that turns on an energy that this method can't give. The hybrid started only from its structures and what those became in the other hybrid, so a level beside a charge of −3 isn't settled here either.", "At each structure's end our DFT code searched for a lower electronic state, with the net spin free. The atoms were held in that search, so it can miss a state that is lower only once they have moved. For the states that count it found none more than 0.03 eV lower.", "At a charge of +1 the defect was also relaxed from the structure and spin that it has in HSE06, which gave no clearly lower state that it holds tightly.", "With r²SCAN, VASP also relaxed the states that are stable or nearly so in a larger supercell, of 168 atoms whose images lie 13.9 Å apart, and corrected them likewise. That changed their energies by −0.17 eV at +1, −0.01 eV at 0, +0.03 eV at −1, +0.04 eV at −2 and 0.00 eV at −3. DD-RSH-CAM wasn't run in that cell, and its energies at those charges are given the same changes. Any other charge takes the change of the nearest one that was repeated without a trapped carrier. Where its own hole is spread and not trapped, that state takes the change of the one without it.", "As the Fermi level rises through the gap, the defect's charge seems to go from +1 to 0, then −1, then −3. (+1/0) lies 2.42 eV above the valence-band top and 5.04 eV below the conduction-band bottom. (0/−1) lies 3.20 eV above the valence-band top and 4.26 eV below the conduction-band bottom. (−1/−3) isn't settled, and came out 6.18 eV above the valence-band top and 1.28 eV below the conduction-band bottom. It takes more than one electron at once (negative U), and there the charge −2 lies 0.38 eV higher.", "Counting from the valence-band top, the study from r²SCAN's energies, in HSE06's gap of 5.8 eV, has (+1/0) unsettled at 0.55 eV; (0/−1) at 2.91 eV; (−1/−3) at 5.05 eV. That puts (0/−1) 2.86 eV and (−1/−3) 0.72 eV below HSE06's conduction-band bottom. That study's energy at a charge of 0 isn't plain r²SCAN's, whose self-interaction tends to spread a carrier. The trapped hole's energy is taken from its orbital, as calculated in the same structure without that carrier. Not all of that study's levels are settled.", "At a charge of +1, it has 3 N at 1.48 to 1.63 Å, where C had 2 N at 1.19 Å, and lies 0.6 Å off the site, and one N atom has moved 1.6 Å towards the defect's site. At a charge of 0, with one unpaired electron and 90% of the atoms' spin on one P and two N, it has 2 N at 1.51 Å, where C had 2 N at 1.19 Å, and lies 0.5 Å off the site. At a charge of −1, it has 2 N at 1.56 Å, where C had 2 N at 1.19 Å, and lies 0.7 Å off the site. At a charge of −3, it has 2 N at 1.56 Å, where C had 2 N at 1.19 Å, and lies 1.2 Å off the site, and 2 C atoms have moved 0.9 Å towards the defect's site.", "The defect's own relaxation in DD-RSH-CAM gained 0.51 eV at +1, 0.02 eV at 0, 0.02 eV at −1, 0.06 eV at −2 and 0.09 eV at −3. With self-interaction taken out, the study in r²SCAN traps a hole 2.91 eV from the valence-band top, at a charge of 0. Methods can differ by half an eV or more on such a carrier, even on one structure.", "At a charge of 0 the defect can capture an electron from the conduction-band bottom, which frees 4.26 eV. The atoms then move, by 1.4 amu^½ Å in mass-weighted distance, and give 0.95 eV to phonons, so the emission peaks at 3.31 eV. Of that relaxation, 0.28 eV is the correction for the cell's size, mostly for the ions' polarisation beyond it. The motion and its forces are only those within the cell. By the forces that set off that motion, the phonons' mean energy is 101 meV, and so the Huang–Rhys factor is 9.5. That makes the band 0.73 eV wide at half its height in the cold, and 0.75 eV at 300 K. The two states' parabolas cross 2.9 eV up, which is the classical barrier to capture without light. Any error in DD-RSH-CAM's gap passes into these energies. Stiff modes rule the phonons' mean energy, so the Huang–Rhys factor is a lower bound. This hybrid's light, as it's calculated here, wasn't checked against measurement."]}, "run_times": ["HSE06 single point, with a search for lower states, in our DFT code, 2 runs (84 atoms): 88 to 262 s each on 8 vCPUs (AMD EPYC).", "HSE06 relaxation, with a search for lower states, in our DFT code, 8 runs (84 atoms): 236 to 1,021 s each on 8 vCPUs (AMD EPYC, Intel Xeon).", "HSE06 band edges of the host in our DFT code (14 atoms): 15 s on 16 vCPUs (AMD EPYC).", "HSE06 relaxation of the host's own cell in our DFT code (14 atoms): 46 s on 8 vCPUs (Intel Xeon).", "HSE06 band edges of the host in our DFT code (14 atoms): 40 s on 8 vCPUs (AMD EPYC).", "DD-RSH-CAM single point, with a search for lower states, in our DFT code, 2 runs (84 atoms): 165 to 283 s each on 8 vCPUs (AMD EPYC).", "DD-RSH-CAM relaxation, with a search for lower states, in our DFT code, 9 runs (84 atoms): 471 to 3,523 s each on 8 vCPUs (AMD EPYC, Intel Xeon).", "DD-RSH-CAM band edges of the host in our DFT code (14 atoms): 22 s on 16 vCPUs (AMD EPYC).", "DD-RSH-CAM relaxation of the host's own cell in our DFT code (14 atoms): 86 s on 8 vCPUs (AMD EPYC).", "DD-RSH-CAM band edges of the host in our DFT code (14 atoms): 120 s on 8 vCPUs (Intel Xeon).", "HSE06 single point of a reference in our DFT code, 2 runs (4 atoms): 26 to 54 s each on 8 vCPUs (AMD EPYC, Intel Xeon).", "r²SCAN single point, with a search for lower states, in our DFT code, 5 runs (84 atoms): 35 to 86 s each on 8 vCPUs (AMD EPYC).", "r²SCAN single point of a reference in our DFT code, 2 runs (4 atoms): 4 s each on 8 vCPUs (AMD EPYC).", "G₀W₀ of the host in our DFT code (14 atoms): 20 s on 16 vCPUs (Intel Xeon).", "G₀W₀ of a doped supercell in our DFT code, 2 runs (84 atoms): 80 to 82 s each on 16 vCPUs (Intel Xeon)."]}